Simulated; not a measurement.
{"material": "amorphous SiO₂/largely crystalline HfO₂ with an oxide layer of 75% P and 25% Dy", "family": "dipole layers between amorphous silica and largely crystalline hafnia", "design": {"dopant": "Dy", "codopant": "P", "share": 75}, "added_cations_1e14_per_cm2": {"Dy": 1.81, "P": 5.44}, "method": "Learned potentials made this structure. NEP89 quenched the two films, and PET-MAD relaxed them, and then, with every mass set to 25 u, melted the middle of the stack at 5000 K, held it at 3200 K for 4.5 ps, cooled it to 1400 K in 9 ps and then to 100 K, and relaxed it. r²SCAN in our DFT code at 500 eV (PAW, Γ point, dipole correction) then relaxed it for up to 12 steps, towards 0.12 eV/Å. Atoms tagged 0 stayed where the potentials put them, and those tagged 2 moved as one body. The undoped stacks' and crystalline oxides' values were calculated beforehand in our DFT code, with the same PAW files. A threshold shift is the vacuum step of a blank, which is the same stack with a layer of HfO₂, less this stack's. The learned potential is poor for open 4f shells, so it melted Y in place of Dy, and only the DFT relaxation tells the two apart. There Dy is trivalent, with its 4f electrons held in the core, so their levels are left out of the gap. In trials with P alone, no chain of bonds joined the silica to the hafnia in 3 of 16 cells. The shift of such a cell is that of two separate faces with the oxide between them, and not of a bonded gate stack.", "check_against_measurements": "This method missed its check: for six elements, differences between mean shifts were 0.32 V off, where 0.25 was allowed and predicting no change gives 0.44. That supports a large change's direction, and not its size. The other quantities are unchecked. Measured with Dy alone, in other stacks: about −0.25 V from a 1 nm cap, of which an unknown share reached the interface (Van Elshocht et al., Journal of Vacuum Science and Technology B 27, 209, 2009). No measured shift was compared for P.", "limits": "There is no silicon channel, gate metal or fixed charge, and the layer was put at the interface by hand. The potentials have no explicit long-range electrostatics. PET-MAD's energies favour large dipoles more than r²SCAN's do, so it probably exaggerates differences between layers. The slab's free faces can set its gap. The melt's height is fixed by an assumed volume for each oxide, which the added thickness mostly repeats.", "note": "This is one small glass. Its step scatters from glass to glass by 0.6 to 1.2 V, depending on the layer, so only the mean of many is a prediction. A state's shares are as our DFT code divides it among the atoms, and another division would give other shares.", "caution": "Some of these results are doubtful; see the notes after them.", "zero_of_the_shifts": "The blank only adds HfO₂ to HfO₂, which should shift nothing, yet its vacuum step lies 0.26 ± 0.05 V from that of the stack with no layer, for an unknown cause. So the zero of these shifts is unsure by about that much, and those from the blank were mostly more negative than the measured ones.", "threshold_shift_of_all_cells_V": {"mean": -0.463, "standard_error": 0.103, "cells": 126, "mean_from_the_stack_with_no_layer": -0.189}, "r2SCAN": {"vacuum_step_hafnia_less_silica_eV": -1.666, "slab_gap_eV": 3.884, "highest_filled_state_shares": {"O": 0.93, "Si": 0.0, "Hf": 0.02, "P": 0.05, "Dy": 0.0}, "lowest_empty_state_shares": {"O": 0.37, "Si": 0.0, "Hf": 0.63, "P": 0.0, "Dy": 0.0}, "threshold_shift_V": 1.119, "largest_force_left_eV_per_angstrom": 0.098, "dopants": {"Dy": {"effective_coordination_number": 4.91, "oxygen_bond_angstrom": 2.23, "share_of_its_oxygens_on_Si": 0.08, "share_of_its_oxygens_on_Hf": 0.33}, "P": {"effective_coordination_number": 3.85, "oxygen_bond_angstrom": 1.532, "share_of_its_oxygens_on_Si": 0.17, "share_of_its_oxygens_on_Hf": 0.43}}, "Si_O_Si_bridges": 43, "oxygens_on_one_Si": 10, "O_O_bonds": 0}, "structure_from_the_learned_potentials": {"cell_angstrom": [10.5, 10.5, 30.0], "elements": "O O Si Si O O O O O Si O O O Si Si Si O O Si O Si O O Si O Si O Si O O O O O O O Si Si O Si O Si Si Si O O O Si Si O Si O O O O Si O O Si O O O O O O Si O O O O O Si O Hf O O O O Hf Hf Hf O O O O O Hf O Hf O Hf O O O O Hf Hf O O Hf O O O Hf Hf Hf O O O O Hf O O Hf O O Hf Hf O O O O O O O O Hf O Hf O O O O Hf O O O Hf Hf O Hf O O Hf O O P P P O O O O O O Dy O O O P O O O O P O O Dy O P O", "tags": "01011100010100111110101100111011011000000010000101000001101110110101001122121222111121212111222212121112122211222112112212211112111212212221121211111111111111111111111111", "positions_angstrom": [[4.548, 9.423, 6.3], [9.825, 3.449, 9.38], [1.286, 8.733, 8.909], [0.381, 2.296, 9.837], [4.918, 3.435, 12.991], [3.956, 1.836, 11.136], [8.358, 1.677, 8.47], [8.595, 7.397, 7.764], [8.01, 4.345, 7.576], [4.142, 5.378, 9.981], [7.079, 8.586, 5.811], [10.317, 1.088, 10.759], [4.397, 6.359, 8.687], [4.321, 5.8, 7.191], [6.176, 9.85, 13.659], [4.388, 1.903, 12.719], [8.69, 8.499, 10.18], [8.754, 7.017, 12.337], [9.217, 5.624, 11.563], [0.946, 1.65, 8.452], [9.326, 7.299, 9.212], [2.76, 8.645, 8.222], [5.969, 1.442, 9.708], [4.159, 4.882, 12.798], [8.089, 6.135, 5.584], [7.242, 4.876, 6.231], [7.175, 9.198, 12.504], [4.586, 2.318, 9.709], [5.454, 0.716, 13.089], [6.336, 0.711, 5.328], [1.663, 0.053, 12.5], [2.525, 5.345, 10.096], [6.229, 2.314, 7.368], [5.051, 8.798, 14.223], [2.594, 4.526, 12.572], [0.662, 1.818, 6.842], [0.393, 9.435, 6.235], [3.767, 2.085, 8.302], [6.037, 2.273, 5.77], [2.039, 2.406, 6.266], [8.977, 3.139, 8.039], [6.831, 1.205, 8.368], [0.458, 10.268, 11.436], [0.237, 0.528, 5.936], [6.647, 10.227, 7.747], [4.456, 2.57, 5.629], [3.451, 2.866, 6.885], [8.535, 8.544, 11.831], [1.895, 8.942, 5.793], [1.653, 4.633, 11.264], [9.952, 2.892, 6.757], [6.951, 3.549, 5.259], [3.434, 4.455, 7.167], [9.718, 8.455, 5.641], [8.378, 7.651, 6.176], [4.824, 3.922, 9.72], [1.415, 3.11, 10.756], [3.227, 8.516, 6.648], [9.807, 9.483, 12.258], [6.927, 4.229, 17.061], [0.446, 1.911, 13.586], [3.613, 6.975, 6.32], [4.198, 5.884, 14.063], [4.692, 5.734, 11.484], [6.135, 9.835, 6.25], [8.906, 5.936, 9.981], [0.512, 7.299, 9.086], [9.717, 7.704, 15.637], [0.296, 9.447, 7.848], [5.799, 5.492, 6.625], [6.544, 5.749, 17.236], [1.3, 9.455, 10.329], [1.62, 0.262, 23.212], [5.455, 9.016, 22.732], [9.407, 7.266, 21.082], [0.252, 0.266, 24.684], [1.478, 7.423, 21.081], [9.457, 2.011, 24.312], [1.619, 7.262, 23.21], [9.457, 9.01, 24.314], [4.094, 4.084, 20.574], [8.695, 2.053, 19.589], [6.584, 0.606, 20.952], [5.376, 6.558, 16.528], [5.5, 7.265, 24.69], [8.07, 7.112, 19.594], [8.312, 0.262, 24.74], [5.363, 5.583, 20.696], [2.732, 2.012, 22.928], [0.333, 5.766, 20.537], [6.666, 3.804, 20.859], [4.355, 7.297, 20.31], [0.253, 7.265, 24.685], [8.312, 3.762, 24.739], [4.204, 9.01, 24.316], [6.869, 7.262, 23.217], [0.179, 7.158, 18.925], [0.205, 5.518, 22.727], [2.675, 0.19, 19.27], [7.98, 2.012, 22.928], [4.165, 9.836, 20.449], [7.973, 6.669, 17.118], [7.825, 3.681, 18.828], [1.62, 3.762, 23.211], [7.746, 0.149, 19.392], [8.311, 7.261, 24.741], [5.5, 0.264, 24.689], [7.981, 5.513, 22.927], [3.418, 1.819, 20.234], [5.29, 2.196, 20.691], [7.983, 9.011, 22.928], [5.501, 3.764, 24.691], [4.204, 5.511, 24.317], [0.983, 3.72, 20.875], [3.957, 0.813, 17.837], [4.205, 2.011, 24.317], [4.149, 7.377, 15.268], [6.844, 6.974, 21.126], [0.205, 9.016, 22.728], [5.454, 5.517, 22.733], [1.244, 9.349, 18.527], [0.252, 3.763, 24.683], [3.059, 3.763, 24.739], [2.192, 5.578, 19.377], [1.238, 1.749, 19.021], [0.008, 1.734, 20.601], [0.282, 3.696, 15.428], [6.869, 0.261, 23.217], [8.787, 8.923, 19.094], [8.959, 5.163, 19.618], [2.387, 7.545, 16.381], [3.06, 0.262, 24.739], [2.104, 7.31, 18.406], [0.205, 2.017, 22.726], [2.733, 9.012, 22.924], [1.363, 0.114, 21.011], [9.456, 5.512, 24.313], [6.868, 3.762, 23.217], [5.453, 2.017, 22.733], [2.508, 3.504, 19.296], [9.347, 0.065, 20.77], [3.059, 7.262, 24.738], [0.02, 8.878, 20.487], [2.732, 5.512, 22.926], [3.957, 3.302, 17.855], [1.641, 1.016, 13.74], [8.01, 0.583, 15.865], [0.097, 4.075, 16.857], [9.433, 0.03, 15.841], [7.096, 10.135, 14.996], [10.272, 5.662, 16.858], [8.6, 4.325, 12.229], [3.023, 1.741, 13.63], [3.771, 8.627, 18.418], [9.167, 3.332, 14.038], [5.362, 2.01, 16.128], [1.695, 0.131, 14.983], [8.602, 5.453, 14.985], [9.135, 6.38, 16.02], [1.364, 3.992, 17.637], [5.975, 2.137, 18.696], [0.356, 5.478, 11.671], [7.556, 0.489, 17.334], [4.728, 8.653, 19.667], [6.202, 8.819, 19.272], [7.99, 1.941, 15.2], [0.562, 9.32, 16.272], [6.399, 5.816, 18.884], [4.82, 2.069, 17.474], [9.412, 3.404, 17.526]]}, "structure_after_r2SCAN": {"cell_angstrom": [10.5, 10.5, 30.0], "elements": "O O Si Si O O O O O Si O O O Si Si Si O O Si O Si O O Si O Si O Si O O O O O O O Si Si O Si O Si Si Si O O O Si Si O Si O O O O Si O O Si O O O O O O Si O O O O O Si O Hf O O O O Hf Hf Hf O O O O O Hf O Hf O Hf O O O O Hf Hf O O Hf O O O Hf Hf Hf O O O O Hf O O Hf O O Hf Hf O O O O O O O O Hf O Hf O O O O Hf O O O Hf Hf O Hf O O Hf O O P P P O O O O O O Dy O O O P O O O O P O O Dy O P O", "tags": "01011100010100111110101100111011011000000010000101000001101110110101001122121222111121212111222212121112122211222112112212211112111212212221121211111111111111111111111111", "positions_angstrom": [[4.548, 9.423, 6.3], [9.831, 3.439, 9.381], [1.286, 8.733, 8.909], [0.43, 2.331, 9.842], [5.029, 3.571, 12.901], [3.975, 1.908, 11.124], [8.358, 1.677, 8.47], [8.595, 7.397, 7.764], [8.01, 4.345, 7.576], [4.165, 5.406, 9.971], [7.079, 8.586, 5.811], [10.47, 1.13, 10.831], [4.397, 6.359, 8.687], [4.321, 5.8, 7.191], [6.447, 10.108, 13.488], [4.568, 2.033, 12.645], [8.793, 8.571, 10.111], [8.784, 7.094, 12.249], [9.239, 5.671, 11.535], [0.946, 1.65, 8.452], [9.346, 7.316, 9.19], [2.76, 8.645, 8.222], [5.971, 1.458, 9.7], [4.254, 4.996, 12.753], [8.089, 6.135, 5.584], [7.242, 4.876, 6.231], [7.385, 9.396, 12.358], [4.602, 2.35, 9.688], [5.756, 0.961, 12.916], [6.336, 0.711, 5.328], [1.856, 0.05, 12.542], [2.546, 5.411, 10.078], [6.229, 2.314, 7.368], [5.299, 9.07, 13.988], [2.688, 4.628, 12.542], [0.662, 1.818, 6.842], [0.393, 9.435, 6.235], [3.767, 2.085, 8.302], [6.037, 2.273, 5.77], [2.039, 2.406, 6.266], [8.977, 3.139, 8.039], [6.831, 1.205, 8.368], [0.638, 10.302, 11.469], [0.237, 0.528, 5.936], [6.647, 10.227, 7.747], [4.456, 2.57, 5.629], [3.451, 2.866, 6.885], [8.69, 8.628, 11.75], [1.895, 8.942, 5.793], [1.707, 4.702, 11.26], [9.952, 2.892, 6.757], [6.951, 3.549, 5.259], [3.434, 4.455, 7.167], [9.718, 8.455, 5.641], [8.378, 7.651, 6.176], [4.836, 3.95, 9.696], [1.455, 3.188, 10.738], [3.227, 8.516, 6.648], [9.992, 9.476, 12.228], [7.804, 4.84, 16.585], [0.785, 1.969, 13.657], [3.613, 6.975, 6.32], [4.389, 6.01, 13.998], [4.752, 5.834, 11.425], [6.135, 9.835, 6.25], [8.932, 5.957, 9.955], [0.512, 7.299, 9.086], [10.53, 8.011, 14.88], [0.296, 9.447, 7.848], [5.799, 5.492, 6.625], [7.354, 6.343, 16.751], [1.403, 9.483, 10.312], [2.533, 0.94, 22.722], [6.367, 9.695, 22.243], [10.283, 7.924, 20.581], [1.164, 0.944, 24.195], [2.393, 8.084, 20.573], [10.37, 2.69, 23.823], [2.532, 7.941, 22.721], [10.37, 9.689, 23.825], [4.979, 4.75, 20.118], [9.555, 2.663, 19.113], [7.446, 1.271, 20.458], [6.055, 7.03, 16.17], [6.413, 7.944, 24.201], [8.968, 7.76, 19.098], [9.224, 0.94, 24.251], [6.263, 6.23, 20.202], [3.644, 2.69, 22.439], [1.167, 6.376, 20.042], [7.559, 4.496, 20.415], [5.178, 7.914, 19.519], [1.165, 7.943, 24.196], [9.224, 4.441, 24.25], [5.117, 9.689, 23.826], [7.781, 7.941, 22.727], [1.099, 7.767, 18.406], [1.117, 6.196, 22.238], [3.586, 0.895, 18.75], [8.892, 2.691, 22.439], [5.071, 10.447, 19.919], [8.718, 7.306, 16.476], [8.689, 4.297, 18.326], [2.532, 4.441, 22.722], [8.635, 0.762, 18.964], [9.224, 7.94, 24.252], [6.413, 0.942, 24.2], [8.893, 6.192, 22.438], [4.3, 2.488, 19.78], [6.167, 2.892, 20.213], [8.895, 9.69, 22.439], [6.413, 4.442, 24.202], [5.116, 6.19, 23.828], [1.798, 4.341, 20.399], [4.81, 1.656, 17.351], [5.117, 2.689, 23.828], [4.578, 7.608, 15.046], [7.705, 7.658, 20.62], [1.118, 9.695, 22.239], [6.366, 6.195, 22.244], [2.176, 9.949, 18.336], [1.164, 4.442, 24.194], [3.972, 4.441, 24.25], [3.033, 6.157, 19.05], [2.113, 2.388, 18.539], [0.89, 2.381, 20.127], [1.113, 4.256, 14.945], [7.782, 0.94, 22.728], [9.769, 9.559, 18.504], [9.843, 5.8, 19.117], [3.048, 7.923, 16.3], [3.972, 0.94, 24.25], [3.134, 7.99, 18.299], [1.117, 2.695, 22.237], [3.646, 9.691, 22.435], [2.267, 0.832, 20.566], [10.369, 6.19, 23.824], [7.781, 4.441, 22.727], [6.366, 2.696, 22.244], [3.359, 4.156, 18.815], [10.228, 0.688, 20.326], [3.971, 7.94, 24.249], [0.935, 9.553, 20.059], [3.644, 6.191, 22.437], [4.803, 4.147, 17.38], [1.929, 1.017, 13.782], [8.454, 0.773, 15.553], [0.898, 4.628, 16.367], [9.74, -0.017, 15.612], [7.346, 10.404, 14.842], [10.923, 6.171, 16.411], [8.653, 4.356, 12.186], [3.319, 1.713, 13.656], [4.728, 9.451, 17.773], [9.734, 3.591, 13.875], [6.177, 2.871, 15.628], [2.008, 0.178, 15.049], [9.282, 5.763, 14.537], [9.862, 6.796, 15.42], [2.115, 4.648, 17.235], [6.806, 2.987, 18.225], [0.385, 5.494, 11.711], [8.04, 0.993, 17.029], [5.643, 9.348, 19.029], [7.145, 9.437, 18.779], [8.599, 2.055, 14.792], [0.882, 9.39, 16.384], [7.338, 6.422, 18.411], [5.66, 2.911, 16.984], [10.22, 3.873, 16.99]]}, "notes_on_the_results": {"known_limit": "Where our DFT code holds a lanthanide's 4f shell in the core, it uses pslibrary's PAW files with an added f projector. That projector was set by agreement with VASP, so a repeat in VASP isn't wholly independent. "}, "run_times": ["melt and quench of 2 cells with the learned potential PET-MAD, 64 runs (170 atoms): 3,767 to 6,128 s each on 4 vCPUs (AMD EPYC).", "r²SCAN relaxation in our DFT code, 128 runs (170 atoms): 126 to 942 s each on 16 vCPUs (AMD EPYC, Intel Xeon).", "HSE06 single point in our DFT code, 4 runs (170 atoms): 458 to 932 s each on 16 vCPUs (AMD EPYC, Intel Xeon)."]}